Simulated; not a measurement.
{"formula": "Ba3SrCo4O12", "space_group": "Pm", "property": "band gap", "method": {"name": "HSE06, without phonons or spin–orbit coupling", "program": "dft", "known_error": "In our tests on 44 magnetic insulators of 3d metals, HSE06 missed the measured gap, mostly an edge of absorption, by 0.7 eV on average, and was usually too wide."}, "notes": ["Excitations within a partly filled d shell can absorb light far below this gap.", "The remaining notes are on the crystal's structure and ground state.", "r²SCAN+U can choose the wrong magnetic order, or give one to a crystal that really has none."], "caution": "The crystal's structure or ground state is in some doubt; see the notes after the results.", "values": {"band_gap_eV": 2.82, "gap_type": null, "least_direct_gap_eV": null, "sizes_of_the_largest_moments_within_atomic_spheres_μB": {"Co": 0.99}}, "structure": {"cell": {"a": 4.779, "b": 5.621, "c": 9.696, "beta": 91.48}, "sites": [["Ba", "1a", 0, 0, 0], ["Ba", "1a", 0.497, 0, 0.6678], ["Ba", "1b", 0.5079, 0.5, 0.1692], ["Sr", "1b", 0.9925, 0.5, 0.5022], ["Co", "1a", 0.3073, 0, 0.337], ["Co", "1a", 0.8069, 0, 0.3377], ["Co", "1b", 0.2048, 0.5, 0.8302], ["Co", "1b", 0.7043, 0.5, 0.8294], ["O", "1a", 0.0651, 0, 0.4866], ["O", "1a", 0.5493, 0, 0.1862], ["O", "1b", 0.4415, 0.5, 0.6792], ["O", "1b", 0.9601, 0.5, 0.9801], ["O", "2c", 0.0536, 0.2238, 0.265], ["O", "2c", 0.4584, 0.2794, 0.9057], ["O", "2c", 0.5647, 0.2225, 0.4114], ["O", "2c", 0.9507, 0.2811, 0.7533]], "relaxed_in": "r²SCAN+U (U = 2.3 eV on Co)", "starting_structure": "a calculated one from the Alexandria database"}, "ground_state": {"method": "r²SCAN+U", "program": "dft", "energy_above_hull_meV_per_atom": 9, "band_gap_eV": 1.48, "magnetic_order": "antiferromagnetic", "kind_of_order_is_decided_in_this_method": false}, "notes_on_the_results": {"notes": ["Whether the gap is direct is left open, since the calculated cell, of 40 atoms, is nearly 4 copies of a smaller one, whose bands it folds together.", "The remaining notes are on the crystal's structure and ground state.", "The magnetic order is undecided, since the lowest states are too close to rank with confidence.", "The gap depends on the order: in r²SCAN+U and on the same k-points, another state, with a net moment of 4.0 μB per formula unit, has a gap that is 0.10 eV narrower."]}, "run_times": {"this_property": ["HSE06 single point with band energies (40 atoms, 20 k-points, bands at 6 k-points, spin-polarised): 3.3 min on 32 vCPUs (AMD EPYC)."]}}